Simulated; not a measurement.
{"formula": "CdS", "space_group": "P6_3mc", "property": "barrier to an ion's migration", "of": {"ion": "Cd", "charge": 2, "mechanism": "interstitial", "path": "the easiest"}, "method": {"name": "r²SCAN+rVV10 in a supercell, on paths from nudged elastic bands in the learned potential PET-MAD", "program": "The DFT code, with UPET 0.3.1 and ASE 3.30 for the paths", "known_error": "For insulators' own interstitials we have compared only four barriers with measurements, and plain r²SCAN was 0.2 to 0.4 eV too low for F in three fluorites, and 0.06 for Ag in AgBr."}, "notes": ["The barrier is the least energy, above the lowest form of one isolated interstitial, at which the hops that were found join into an endless path. The energy to make the interstitial, its binding to other defects, and zero-point motion are left out.", "The supercell has 48 atoms and repeats every 10.7 Å, with the crystal's lattice held. The interstitial is made by adding Cd²⁺, against a uniform background charge, so no polaron goes with it.", "The potential's own values, the hops' lengths, the neighbours at the saddle and the size corrections come from structures that the learned potential PET-MAD relaxed and DFT didn't. The potential was trained on r²SCAN, and has no notion of charge.", "Each energy has its own size correction, for the strain between the defect and its periodic copies, which the potential finds in a cell of 192 atoms.", "Fixed settings of the search for hops, unless a run says otherwise: BFGS relaxes the defect's forms to 0.015 eV/Å or for 150 steps, whichever comes first. A band starts with 5 to 9 images between its ends, and has springs of 1 eV/Å² and the improved tangent. FIRE moves it to 0.3 eV/Å or for 25 steps, and then, with its top image climbing and looser limits for the others, to 0.04 eV/Å or for 80 steps. A band that passes a resting place is split there. A top image that hasn't settled is then moved on its own, by BFGS. A hop is given up if its ends relax to other places, if over 0.12 eV/Å is left on its top image, or if an atom jumps over 2.2 Å between images. In a larger cell BFGS relaxes each form and saddle to 0.01 eV/Å or for 110 steps, with a saddle kept from moving along its band. Any band still running 120 minutes into the search is stopped, and so is any relaxation at 180 minutes.", "Fixed settings of DFT's correction of a hop: it takes up to 10 quasi-Newton steps, which start from the potential's force constants and move no atom over 0.2 Å. They end once the next is predicted to change the energy by under 0.02 eV, or 0.06 after the last that is allowed, and that change is added. A saddle whose first forces reach 0.15 eV/Å (rms) is also tested by a step off it.", "The remaining notes are on the crystal's structure and ground state.", "The gap in r²SCAN+rVV10 is typically 20 to 30% too narrow, by our tests."], "structure": {"cell": {"a": 4.146, "c": 6.731}, "sites": [["Cd", "2b", "1/3", "2/3", 0], ["S", "2b", "1/3", "2/3", 0.3773]], "relaxed_in": "r²SCAN+rVV10", "starting_structure": "a measured one from the Crystallography Open Database"}, "values": {"barrier_eV": 0.47, "path_crosses_the_crystal": "in all three directions", "hops_calculated_in_DFT": [{"between": "two like interstitial sites", "atoms_move_by_Å": [3.34, 2.61], "saddle_above_the_lowest_form_eV": 0.47}, {"between": "two like interstitial sites", "atoms_move_by_Å": [2.62, 2.59], "saddle_above_the_lowest_form_eV": 0.51}, {"between": "two like interstitial sites", "atoms_move_by_Å": [3.34, 2.59], "saddle_above_the_lowest_form_eV": 0.52}], "neighbours_of_the_ion_that_moves_farthest": {"at_the_limiting_saddle": "3 S at 2.41 to 2.67 Å and 4 Cd at 3.10 to 3.60 Å", "nearest_other_atom_there": "S at 3.33 Å", "nearest_S_there_had_they_not_moved": "2.16 to 2.84 Å", "nearest_S_when_it_is_on_its_lattice_site": "4 at 2.53 Å"}, "size_correction_in_the_barrier_eV": -0.12, "by_the_learned_potential_alone": {"barrier_eV": 0.42, "energies_along_the_limiting_hop_without_size_correction_eV": [0.0, 0.17, 0.18, 0.24, 0.32, 0.47, 0.54, 0.27, 0.0], "limiting_hop_bows_by_Å": 0.9}}, "ground_state": {"method": "r²SCAN+rVV10", "program": "dft", "energy_above_hull_meV_per_atom": 0, "magnetic_order": "none"}, "notes_on_the_results": {"notes": ["As the potential relaxes it, without DFT, the interstitial is at (0.00, 0.00, 0.15), with 6 S at 2.71 to 2.92 Å and 6 Cd at 3.00 to 3.45 Å.", "For the limiting saddle and 1 of the other saddles, DFT's energy is that of a structure which the potential relaxed and DFT didn't, since DFT's forces on it were already small.", "On the potential's interstitial and saddle, r²SCAN+rVV10 found forces of 0.07 eV/Å (rms). Relaxing the interstitial in r²SCAN+rVV10 moved atoms by up to 0.05 Å. That took 1 step for the interstitial.", "In the supercell the potential has 0.54 eV for the saddle that limits its own easiest path, and on the same structures, with no atom moved, a second potential, PET-OMat, has 0.66 eV.", "The search follows a limited number of forms and hops, and can miss a lower path. Of 7 candidate hops, all were followed to a saddle, and 2 of those proved to be several hops in a row."]}, "run_times": {"this_property": ["The learned potential PET-MAD, relaxations and nudged elastic bands for an interstitial's hops (49 atoms, at least 7 paths, minima and saddles relaxed again with 193 atoms): 8.6 min on 16 vCPUs (Intel Xeon).", "The learned potential PET-MAD, finite-difference Hessian to precondition DFT's steps, 4 runs (49 atoms): 29 to 40 s each on 4 vCPUs (AMD EPYC), summing to 2.5 min.", "r²SCAN+rVV10 single point, 6 runs (49 atoms, 1 k-point, charged cell): 68 to 98 s each on 4 vCPUs, summing to 8.6 min.", "Together these used 3.0 vCPU-hours."]}}